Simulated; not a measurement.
{"formula": "BeS", "space_group": "F-43m", "property": "point defect", "of": {"defect": "Cl on S's site"}, "method": {"name": "r²SCAN supercell at one k-point, searched from several starting structures in PBEsol, corrected for its size, and set against HSE06's band edges", "program": "VASP 6.6.1, with our DFT code for the band edges and the permittivity, and pydefect 0.10.1 for the correction", "known_error": "Twenty donors' levels were 0.15 eV from measured ones on average, but the seven deeper than 0.1 eV were 0.4 off and the worst 1.4; formation energies were 0.5 eV off for Schottky and Frenkel pairs, nearly all in halides, and a like calculation of neutral oxygen vacancies was 0.8 eV off."}, "notes": ["Charges from +1 to −1 were calculated, in a supercell of 54 atoms whose images lie 10.3 Å apart. There, at one mean-value k-point, away from Γ, VASP relaxed nine defect structures with PBEsol, and then, with r²SCAN, the best at each charge that the defect held. A relaxation stops, often at its first step in the second functional, once it is predicted to gain under 4 meV more in the first or 8 meV in the second, and that gain is counted. One that runs out of steps may have up to 50 meV left. The size correction (after Kumagai and Oba) uses a static permittivity of 7.1.", "A DX centre isn't ruled out, since the search has missed that deep state of charge −1 in other such donors. Only the nearest neighbours are listed, so longer bonds may be left out. HSE06 often makes so wide a gap too narrow, by a few tenths of an eV or, in the widest, by over 2 eV, so levels may lie further from one edge or both than is given, and one just inside the true gap may be missed. The edges' error also passes into the formation energies of charged states, and of those with a shallow or localised carrier.", "The remaining notes are on the crystal's structure and ground state.", "The gap in r²SCAN is typically 20 to 30% too narrow, by our tests."], "structure": {"cell": {"a": 4.869}, "sites": [["Be", "4a", 0, 0, 0], ["S", "4c", 0.25, 0.25, 0.25]], "relaxed_in": "r²SCAN", "starting_structure": "a measured one from the Crystallography Open Database"}, "values": {"host_band_gap_eV": 4.09, "stable_charges": [1, 0], "transition_levels": [{"charges": "+1/0", "above_valence_band_eV": 3.99, "below_conduction_band_eV": 0.1, "kind": "shallow donor"}], "formation_energy_with_fermi_level_at_valence_band_top_eV": {"+1": -1.45, "0": 2.54, "-1": 6.67}, "formation_energy_with_fermi_level_in_mid_gap_eV": 0.59, "growth_for_these_energies": {"favours_the_defect": "most", "chemical_potentials_from_elements_at_0_K_eV": {"Cl": -2.48, "S": -2.44}, "in_equilibrium_with": ["elemental Be", "solid BeCl₂ from the Materials Project"]}}, "ground_state": {"method": "r²SCAN", "program": "our DFT code", "energy_above_hull_meV_per_atom": 0, "magnetic_order": "none"}, "notes_on_the_results": {"notes": ["Aligned by the mean electrostatic potential, HSE06's valence-band top lies 0.45 eV below r²SCAN's, and its conduction-band bottom 0.04 eV above r²SCAN's, whose gap is 3.60 eV with the supercell's settings. Unless it is said below, a deep level stays put while those edges move, so its depth changes by that edge's shift.", "The level (+1/0) is shallow: no deeper state of its electron was found by a search that began in PBEsol, and a hydrogen-like model with a calculated band mass of 0.37 free-electron masses binds it by roughly 0.1 eV. No negative state was found to be stable in the gap (though −1 misses by only 0.04 eV).", "At a charge of +1, it has 4 Be at 2.25 to 2.30 Å, where S had 4 Be at 2.11 Å.", "At a charge of −1 it or the atoms near it can rearrange, but the best such structure that was found misses being stable by 0.04 eV where it comes nearest: it has 3 Be at 2.18 Å, where S had 4 Be at 2.11 Å, and 2 Be atoms have moved 0.7 to 0.9 Å off their sites.", "Cl₂ is taken as no richer than at 1000 K and 1 bar, and all else is at 0 K. With the Fermi level less than 1.45 eV above the valence-band top its energy is below zero, so it would form until it had pushed the Fermi level back."]}, "run_times": {"this_property": ["Our DFT code, r²SCAN single point (2 atoms, 7×7×7 k-mesh): 1 s on 4 vCPUs (Intel Xeon).", "Our DFT code, HSE06 single point with band energies (2 atoms, 6×6×6 k-mesh, bands at 2 k-points): 3 s on 16 vCPUs (AMD EPYC).", "Our DFT code, r²SCAN single point with band energies (2 atoms, 9×9×9 k-mesh, bands at 4 k-points): 2 s on 4 vCPUs (AMD EPYC).", "Our DFT code, r²SCAN DFPT Γ-point phonons, permittivity and Born charges with their ground state (2 atoms, 7×7×7 k-mesh, 8×8×8 k-mesh for the field's response in a reduced basis): 19 s on 4 vCPUs (AMD EPYC).", "pydefect, finite-size charge corrections, 8 runs: 2 to 3 s each on 4 vCPUs (AMD EPYC), summing to 21 s.", "Its runs, timed or not, include those on the perfect crystal, and any on an element, but not those behind its hull of competing phases."]}}